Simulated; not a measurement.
{"formula": "Yb(H2PO2)3", "space_group": "C2/m", "property": "one free layer's structure and bands, and the energy to peel it off the crystal", "method": {"name": "r²SCAN+rVV10, with HSE06 for the gap that is marked so", "program": "dft", "known_error": "Layers with moments or a Hubbard U are all but untested against measurement, and in our tests of r²SCAN+rVV10 on others its exfoliation energies lay within the wide scatter of measurements for three crystals and 35% under the one measurement for a fourth, the gaps of 11 monolayers were on average a fifth narrower than tunnelling spectra give on a substrate (which itself narrows them), and the ionisation energies of three dichalcogenides were within 0.15 eV of the usual values on a substrate, so that with the narrow gaps their affinities came out 0.4 to 0.6 eV too large, while wide-gap BN's ionisation energy was 1.5 eV too small. Those tests were all without HSE06."}, "notes": ["X lies along the layer's a, and Y along its b.", "The f electrons may fill other orbitals in each run in HSE06 or with spin–orbit coupling, which isn't checked, so those gaps are less sure.", "The layer's other figures leave out spin–orbit coupling.", "The free layer keeps the order of spins that it has within the crystal, and no other was tried.", "The shortest contact between the crystal's layers is H–O.", "The layer was relaxed with about 14 Å of vacuum between its images, keeping its symmetry, and wasn't tested for distortions or unstable vibrations. Its cell is converged to about 0.3% by its stress, with any steps made between relaxations in fixed cells.", "The space group and the ground state are the bulk crystal's, as are the sizes of the errors in the later notes, though their warnings about the method hold for the layer too.", "The remaining notes are on the crystal's structure and ground state.", "r²SCAN binds trivalent Yb too weakly, by about 0.6 eV for each Yb atom beyond its usual error, and divalent YbCl₂ by 0.4, in our tests against measurement. It also puts Yb's filled 4f levels too high, which narrows the gap of a compound of divalent Yb or closes it.", "Beside the open 4f shell of trivalent Ce, Eu or Yb, the gap in r²SCAN+rVV10 usually opens at the 4f levels, and was 4 to 8 times too narrow in our tests on five oxides.", "With spin–orbit coupling a gap in r²SCAN+rVV10 is usually too narrow, so it needn't be nearer the real one than the gap without.", "r²SCAN+rVV10 can choose the wrong magnetic order, or give one to a crystal that really has none."], "caution": "Some of these results are doubtful; see the notes after them.", "values": {"exfoliation_energy_meV_per_Å2": 20.1, "exfoliation_energy_meV_per_atom": 42, "layer_band_gap_eV": 0.73, "layer_gap_is_direct": null, "layer_least_direct_gap_within_one_spin_eV": 0.73, "layer_least_direct_gap_at": "Y", "layer_band_gap_hse06_eV": 4.85, "layer_band_gap_with_spin_orbit_eV": 0.52, "layer_ionisation_energy_eV": 5.96, "layer_electron_affinity_eV": 5.24, "layer_magnetic_order": "ferromagnetic", "layer_net_moment_μB_per_formula_unit": 1.0, "layer_thickness_between_outermost_nuclei_Å": 6.67, "layer_strain_when_freed_percent": {"least": -0.3, "greatest": 0.8}, "layer_spacing_in_the_crystal_Å": 5.78, "shortest_contact_between_layers_Å": 2.45}, "structure": {"free_layer": {"layer_group_in_its_standard_setting": "p2/m11", "cell": {"a": 5.735, "b": 11.772, "gamma": 90.0}, "columns": ["element", "x", "y", "height_Å", "moment_within_its_sphere_μB"], "atoms": [["Yb", 0.0, 0.0, 0.0, 0.95], ["Yb", 0.0, 0.5, 0.0, 0.95], ["H", 0.5, 0.5662, -3.333, 0.0], ["H", 0.1932, 0.2604, -3.005, 0.0], ["H", 0.8068, 0.2604, -3.005, 0.0], ["H", 0.5, 0.769, -2.189, 0.0], ["H", 0.5, 0.4057, -2.16, 0.0], ["H", 0.5, 0.2451, -0.03, 0.0], ["H", 0.5, 0.7549, 0.03, 0.0], ["H", 0.5, 0.5943, 2.16, 0.0], ["H", 0.5, 0.231, 2.189, 0.0], ["H", 0.1932, 0.7396, 3.005, 0.0], ["H", 0.8068, 0.7396, 3.005, 0.0], ["H", 0.5, 0.4338, 3.333, 0.0], ["P", 0.0, 0.2457, -2.146, 0.0], ["P", 0.5, 0.5251, -2.01, 0.0], ["P", 0.5, 0.8353, -1.018, 0.0], ["P", 0.5, 0.1647, 1.018, 0.0], ["P", 0.5, 0.4749, 2.01, 0.0], ["P", 0.0, 0.7543, 2.146, 0.0], ["O", 0.0, 0.1259, -1.642, 0.0], ["O", 0.2759, 0.5613, -1.35, 0.01], ["O", 0.7241, 0.5613, -1.35, 0.01], ["O", 0.0, 0.3411, -1.141, 0.0], ["O", 0.275, 0.9011, -0.98, 0.01], ["O", 0.725, 0.9011, -0.98, 0.01], ["O", 0.275, 0.0989, 0.98, 0.01], ["O", 0.725, 0.0989, 0.98, 0.01], ["O", 0.0, 0.6589, 1.141, 0.0], ["O", 0.2759, 0.4387, 1.35, 0.01], ["O", 0.7241, 0.4387, 1.35, 0.01], ["O", 0.0, 0.8741, 1.642, 0.0]], "relaxed_in": "r²SCAN+rVV10"}, "bulk_crystal": {"cell": {"a": 13.628, "b": 5.692, "c": 11.807, "beta": 121.99}, "sites": [["Yb", "2a", 0, 0, 0], ["Yb", "2c", 0, 0, 0.5], ["H", "4i", 0.2021, 0, 0.3856], ["H", "4i", 0.2839, 0, 0.2639], ["H", "4i", 0.3297, 0, 0.648], ["H", "4i", 0.4771, 0, 0.2222], ["H", "8j", 0.237, 0.1954, 0.8724], ["P", "4i", 0.1672, 0, 0.8545], ["P", "4i", 0.3098, 0, 0.3963], ["P", "4i", 0.4212, 0, 0.7821], ["O", "4i", 0.0622, 0, 0.7139], ["O", "4i", 0.1434, 0, 0.9662], ["O", "8j", 0.0847, 0.2745, 0.154], ["O", "8j", 0.1281, 0.2735, 0.5369]], "relaxed_in": "r²SCAN+rVV10", "starting_structure": "a measured one from the Crystallography Open Database"}}, "ground_state": {"method": "r²SCAN+rVV10", "program": "dft", "energy_above_hull_meV_per_atom": 62, "magnetic_order": "ferromagnetic", "kind_of_order_is_decided_in_this_method": false}, "notes_on_the_results": {"notes": ["The layer's gap comes out indirect, with its valence top at Γ and its conduction bottom at Y, but by under 0.1 eV, too little for the method to settle.", "In HSE06, by the DFT code, at the same positions and without spin–orbit coupling, the layer's gap is 4.85 eV. The crystal's gap in HSE06 is 4.82 eV.", "In the DFT code's r²SCAN+rVV10, the layer's gap is 0.52 eV with spin–orbit coupling and 0.73 eV without. The run with the coupling was started with the spins along the layer's normal.", "The remaining notes are on the crystal's structure and ground state.", "The magnetic order is undecided, since the lowest states are too close to rank with confidence."]}, "run_times": {"this_property": ["r²SCAN+rVV10 single point, 9 runs (32 atoms, spin-polarised): from 60 s to 5.6 min (both of those: 40 k-points) on 16 vCPUs (AMD EPYC), summing to 20 min.", "r²SCAN+rVV10 relaxation in a fixed cell, 5 runs (32 atoms, spin-polarised): from 6.0 min (8 k-points, cell with vacuum, 6 steps) to 28 min (40 k-points, 45 steps) on 16 vCPUs (AMD EPYC), summing to 63 min.", "r²SCAN+rVV10 single point with band energies, 5 runs (32 atoms, spin-polarised, cell with vacuum): from 2.8 min (18 k-points, bands at 42 k-points) to 3.5 min (18 k-points, bands at 53 k-points) on 16 vCPUs (AMD EPYC), summing to 16 min.", "HSE06 single point with band energies (32 atoms, 4 k-points, bands at 3 k-points, spin-polarised, cell with vacuum): 24 min on 32 vCPUs (AMD EPYC).", "HSE06 single point with band energies (32 atoms, 24 k-points, bands at 1 k-point, spin-polarised): 9.8 min on 16 vCPUs (AMD EPYC).", "r²SCAN+rVV10+SOC single point with band energies, 2 runs (32 atoms, 12 k-points, cell with vacuum): 21 min (with a search for the band edges over many further k-points) and 23 min (bands at 17 k-points) on 16 vCPUs (AMD EPYC).", "Together these used 54 vCPU-hours."]}}